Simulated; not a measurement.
{"formula": "Rb2NiMnS4", "space_group": "Fddd", "property": "plasma frequency and Fermi velocity", "method": {"name": "r²SCAN+rVV10", "program": "The DFT code and BoltzTraP2 26.3.1", "known_error": "In our tests on 28 metals, its plasma frequencies missed the measured ones by 13% in the median and were mostly too high, most of all in the magnets Fe and FeSn, at 1.7 and 2.6 times the measured."}, "notes": ["BoltzTraP2 interpolated the bands from 313 irreducible k-points. The sums over the Fermi surface are at 300 K, without spin–orbit coupling. The plasma frequency is Drude's, unscreened. All electrons are taken to have one mean free path λ, which isn't calculated. Correlations that make electrons heavier are left out.", "These are the figures of the magnetic order that is given, and can change much with that order.", "The remaining notes are on the crystal's structure and ground state.", "Without a U, r²SCAN+rVV10 can turn an insulating sulfide or selenide with moments into a metal, as r²SCAN did GaV₄S₈ in our tests, though most such metals had no gap in HSE06 either.", "r²SCAN+rVV10 can give a metal moments that are too large, or that the real one lacks, and can choose the wrong order."], "caution": "Some of these results are doubtful; see the notes after them.", "structure": {"origin_choice": 2, "cell": {"a": 5.416, "b": 12.986, "c": 23.162}, "sites": [["Rb", "16g", 0.125, 0.125, 0.3027], ["Ni", "8a", 0.125, 0.125, 0.125], ["Mn", "8b", 0.125, 0.125, 0.625], ["S", "32h", 0.1223, 0.281, 0.8224]], "relaxed_in": "r²SCAN+rVV10", "starting_structure": "a calculated one from the Alexandria database"}, "values": {"plasma_frequency_eV": 1.81, "rms_fermi_velocity_1e5_m_per_s": 2.93, "resistivity_times_mean_free_path_1e-16_ohm_m2": 49.2, "lowest_plasma_frequency_eV": 0.14, "highest_plasma_frequency_eV": 3.06, "resistivity_times_mean_free_path_along_best_axis_1e-16_ohm_m2": 18.1, "resistivity_times_mean_free_path_along_worst_axis_1e-16_ohm_m2": null}, "ground_state": {"method": "r²SCAN+rVV10", "program": "dft", "energy_above_hull_meV_per_atom": 54, "magnetic_order": "antiferromagnetic"}, "notes_on_the_results": {"notes": ["The plasma frequency is 3.06 eV along a, 0.66 along b and 0.14 along c, with a root mean square of 1.81. On their own k-mesh, these sums have 0.37 states per eV and atom at the Fermi level.", "The resistivity times λ is 18.1 × 10⁻¹⁶ Ω m² along a, 176 along b and 6800 along c, with a harmonic mean of 49.2. A product of over 999 isn't given as a value, since it is only rough, and the k-mesh's noise can make it far too low.", "A plasma frequency under 0.2 eV may be mostly the k-mesh's noise.", "Its free electrons move almost only along one direction. Such a metal often opens a gap by a Peierls distortion, which needs a larger cell or less symmetry than the relaxation allows."]}, "run_times": {"this_property": ["r²SCAN+rVV10 single point with band energies, 5 runs (16 atoms, 320 k-points, spin-polarised): from 83 s (bands at 48 k-points) to 3.0 min (bands at 320 k-points) on 16 vCPUs (Intel Xeon), summing to 10 min.", "BoltzTraP2, band interpolation and Boltzmann transport, 3 runs (16 atoms): from 5 s (10 bands, 48 irreducible k-points) to 6 s (12 bands, 313 irreducible k-points) on 4 vCPUs (AMD EPYC), summing to 16 s.", "Together these used 2.7 vCPU-hours."]}}